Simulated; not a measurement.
{"formula": "TaON", "space_group": "C2/m", "property": "Seebeck coefficient against doping and temperature", "of": {"carriers": "holes"}, "method": {"name": "Boltzmann equation at a constant relaxation time, on r²SCAN's bands with spin–orbit coupling", "program": "The DFT code and BoltzTraP2 26.3.1"}, "notes": ["BoltzTraP2 interpolated the bands from 348 k-points that symmetry leaves distinct, and misses further points near the edges by about 1 meV.", "Each mass is that of one parabolic band with as many holes and the same conductivity or Seebeck coefficient.", "The values without an axis are for grains of all orientations side by side. In so low a symmetry the axes are the conductivity's principal ones, which are found anew at each doping and temperature.", "While one sign of carrier conducts, the coefficient depends on how the relaxation time changes with energy, and not on its length. The second set of values has scattering in proportion to the density of states, which in doped crystals missed measurements by more, nearly always falling short, and sometimes had the wrong sign.", "Doping only moves the Fermi level in the static crystal's bands, which is crude at 10²¹ per cm³. Phonon drag and polarons are left out, and whether the crystal can be so doped or so heated isn't calculated.", "The remaining notes are on the crystal's structure and ground state.", "A real form can lie above another if it is made at high pressure or temperature. DFT can also misrank two forms, as r²SCAN puts rutile above anatase, and hcp Co above bcc.", "The gap in r²SCAN is typically 20 to 30% too narrow, by our tests."], "caution": "Some of these results are doubtful; see the notes after them.", "structure": {"cell": {"a": 13.063, "b": 3.857, "c": 6.722, "beta": 107.68}, "sites": [["Ta", "4i", 0.1023, 0, 0.2078], ["Ta", "4i", 0.1885, 0, 0.8049], ["O", "4i", 0.1403, 0, 0.5065], ["O", "4i", 0.3649, 0, 0.7892], ["N", "4i", 0.0543, 0, 0.863], ["N", "4i", 0.2586, 0, 0.1476]], "relaxed_in": "r²SCAN", "starting_structure": "a measured one from the Crystallography Open Database"}, "values": {"net_doping_per_cm3": [1e+18, 1e+19, 1e+20, 1e+21], "seebeck_coefficient_microvolt_per_K": {"300 K": [705, 507, 311, 127], "600 K": [769, 571, 373, 176], "900 K": [800, 602, 403, 204]}, "seebeck_coefficient_with_scattering_by_density_of_states_microvolt_per_K": {"300 K": [619, 422, 234, 93], "600 K": [731, 532, 336, 152], "900 K": [779, 580, 383, 190]}, "seebeck_coefficient_by_axis_microvolt_per_K": {"best conducting": {"300 K": [708, 510, 313, 124], "600 K": [765, 567, 368, 169], "900 K": [791, 593, 394, 194]}, "second": {"300 K": [693, 495, 300, 118], "600 K": [765, 566, 368, 174], "900 K": [800, 602, 403, 206]}, "third": {"300 K": [729, 531, 339, 168], "600 K": [807, 609, 411, 213], "900 K": [840, 642, 443, 244]}}, "conductivity_over_relaxation_time_1e18_per_ohm_m_s": {"300 K": [0.012, 0.12, 1.2, 9.9], "600 K": [0.0084, 0.084, 0.83, 7.5], "900 K": [0.0065, 0.065, 0.65, 6.0]}, "conductivity_over_relaxation_time_by_axis_1e18_per_ohm_m_s": {"best conducting": {"300 K": [0.021, 0.21, 2.1, 18], "600 K": [0.015, 0.15, 1.5, 13], "900 K": [0.011, 0.11, 1.1, 10]}, "second": {"300 K": [0.012, 0.12, 1.1, 8.9], "600 K": [0.0076, 0.076, 0.75, 6.6], "900 K": [0.0059, 0.059, 0.58, 5.3]}, "third": {"300 K": [0.0029, 0.029, 0.28, 2.8], "600 K": [0.0027, 0.027, 0.27, 2.7], "900 K": [0.0025, 0.025, 0.25, 2.5]}}, "fermi_level_below_the_valence_band_top_eV": {"300 K": [-0.14, -0.09, -0.02, 0.05], "600 K": [-0.36, -0.24, -0.12, 0.02], "900 K": [-0.58, -0.4, -0.22, -0.03]}, "conductivity_mass_in_electron_masses": {"300 K": [2.4, 2.4, 2.4, 2.9], "600 K": [3.3, 3.3, 3.4, 3.7], "900 K": [4.3, 4.3, 4.3, 4.7]}, "seebeck_mass_in_electron_masses": {"300 K": [5.1, 5.1, 5.2, 4.8], "600 K": [4.2, 4.2, 4.2, 3.9], "900 K": [3.6, 3.6, 3.6, 3.3]}, "highest_power_factor_over_relaxation_time_1e10_W_per_m_K2_s": {"300 K": 17, "600 K": 23, "900 K": 25}, "doping_at_that_power_factor_per_cm3": {"300 K": 6e+20, "600 K": 9e+20, "900 K": 1e+21}, "seebeck_coefficient_at_that_power_factor_microvolt_per_K": {"300 K": 171, "600 K": 189, "900 K": 204}, "gap_of_these_bands_eV": 2.63}, "ground_state": {"method": "r²SCAN", "program": "dft", "energy_above_hull_meV_per_atom": 42, "magnetic_order": "none"}, "notes_on_the_results": {"notes": ["The bands have a gap of 2.63 eV, against a gap of 2.64 eV without spin–orbit coupling.", "Within 0.3 eV of their top, the valence bands have maxima at a point near k = (0, 0.33, 0) (2 valleys), at the zone-boundary point k = (1, 0, 0) (one valley, 0.16 eV lower), at a point near k = (0.01, 0.09, −0.5) (2 valleys, 0.21 eV lower) and at the zone-boundary point k = (1, 0, 0) (one valley, 0.26 eV lower). Here k is in the reciprocal axes of the conventional cell. Valleys with a barrier of under 15 meV between them count as one.", "The highest power factor is sought among the dopings of 10¹⁷ to 10²¹ per cm³ that give the coefficient the carriers' own sign, and leave the Fermi level within 0.5 eV of the gap. At 900 K it is still rising at one of those limits.", "The remaining notes are on the crystal's structure and ground state.", "The crystal lies 42 meV per atom above another structure of this formula, a measured one (COD 1525454) in space group P2_1/c."], "on_the_method": {"known_error": "In our only tests with gaps over 1 eV in r²SCAN, on three oxides and TiCoSb, whose gaps reach 2.2 eV, it fell short of all 14 measured coefficients, typically by a third."}}, "run_times": {"this_property": ["r²SCAN+SOC single point with band energies, 3 runs (12 atoms, 72 k-points): from 9 s (bands at 14 k-points) to 37 s (bands at 302 k-points) on 16 vCPUs (AMD EPYC), summing to 57 s.", "BoltzTraP2, band interpolation and Boltzmann transport (12 atoms, 11 bands, 348 irreducible k-points): 7 s on 4 vCPUs (Intel Xeon).", "BoltzTraP2, band interpolation and search for valleys (12 atoms, 11 bands, 348 irreducible k-points): 4 s on 4 vCPUs (Intel Xeon).", "Together these used 16 vCPU-minutes."]}}